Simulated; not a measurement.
{"formula": "FeP3O9", "space_group": "Cc", "property": "band gap and magnetic moments under pressure", "method": {"name": "r²SCAN+U (U = 2.5 eV on Fe), from cells of slightly less and more volume with the shape and atoms relaxed, at 0 K", "program": "dft", "known_error": "In our tests of r²SCAN on nine mostly stiff crystals without moments, the gap's dE/d ln V was on average 1.0 eV from the measured one and its dE/dP 7 meV per GPa, though a soft crystal's error per GPa can be many times that, and those tests say nothing of a magnet's slopes."}, "notes": ["The remaining notes are on the crystal's structure and ground state.", "In our tests on oxides, the gap in r²SCAN with a U missed measured ones by 0.5 eV on average, and was about as often too wide as too narrow.", "r²SCAN+U can choose the wrong magnetic order, or give one to a crystal that really has none."], "caution": "Some of these results are doubtful; see the notes after them.", "structure": {"cell": {"a": 13.205, "b": 19.171, "c": 9.456, "beta": 126.96}, "sites": [["Fe", "4a", 0, 0.0786, 0], ["Fe", "4a", 0.0022, 0.4108, 0.0027], ["Fe", "4a", 0.4811, 0.2564, 0.9662], ["P", "4a", 0.1295, 0.1949, 0.3043], ["P", "4a", 0.131, 0.1365, 0.8134], ["P", "4a", 0.1442, 0.4728, 0.8358], ["P", "4a", 0.2245, 0.3552, 0.708], ["P", "4a", 0.2522, 0.3136, 0.256], ["P", "4a", 0.266, 0.0206, 0.7769], ["P", "4a", 0.3479, 0.1379, 0.6556], ["P", "4a", 0.352, 0.1989, 0.1529], ["P", "4a", 0.3627, 0.469, 0.6765], ["O", "4a", 0.0184, 0.2132, 0.3006], ["O", "4a", 0.0314, 0.1084, 0.8261], ["O", "4a", 0.0477, 0.4644, 0.8683], ["O", "4a", 0.0883, 0.1688, 0.6427], ["O", "4a", 0.1004, 0.1622, 0.1405], ["O", "4a", 0.1265, 0.4691, 0.2187], ["O", "4a", 0.1294, 0.3073, 0.565], ["O", "4a", 0.1329, 0.3365, 0.0843], ["O", "4a", 0.1511, 0.0141, 0.1232], ["O", "4a", 0.1523, 0.401, 0.761], ["O", "4a", 0.2168, 0.1435, 0.4647], ["O", "4a", 0.2163, 0.1912, 0.9675], ["O", "4a", 0.2209, 0.26, 0.3548], ["O", "4a", 0.232, 0.0772, 0.8652], ["O", "4a", 0.2622, 0.4079, 0.6158], ["O", "4a", 0.2813, 0.4763, 0.021], ["O", "4a", 0.3329, 0.0625, 0.709], ["O", "4a", 0.3348, 0.2712, 0.2159], ["O", "4a", 0.3383, 0.3672, 0.3875], ["O", "4a", 0.3399, 0.3254, 0.8723], ["O", "4a", 0.3546, 0.1903, 0.7773], ["O", "4a", 0.3654, 0.0225, 0.4297], ["O", "4a", 0.3743, 0.1428, 0.2775], ["O", "4a", 0.3958, 0.5013, 0.3451], ["O", "4a", 0.4514, 0.21, 0.1268], ["O", "4a", 0.4544, 0.1377, 0.6417], ["O", "4a", 0.4718, 0.4462, 0.6792]], "relaxed_in": "r²SCAN+U (U = 2.5 eV on Fe)", "starting_structure": "a measured one from the Crystallography Open Database"}, "values": {"gap_slope_with_pressure_meV_per_GPa": 24.2, "gap_slope_with_log_volume_eV": -1.36, "least_direct_gap_slope_with_log_volume_eV": null, "log_moment_slope_with_log_volume": 0.0, "hydrostatic_bulk_modulus_GPa": 56.4}, "ground_state": {"method": "r²SCAN+U", "program": "dft", "energy_above_hull_meV_per_atom": 0, "band_gap_eV": 3.1, "magnetic_order": "antiferromagnetic"}, "notes_on_the_results": {"notes": ["With 2% less and more volume (steps of 0.02 in ln V), and the shape and atoms relaxed, in the same magnetic order, the pressure changes by +1.16 and −1.10 GPa, which is a bulk modulus of 56.4 GPa. Each 1% of volume changes a by 0.30%, b by 0.28% and c by 0.33%, and the angles too.", "The r²SCAN+U gap changes by +23 meV when squeezed and by −31 meV when stretched, so dE/d ln V is −1.36 eV and dE/dP is 24.2 meV per GPa.", "The least direct gap changes by +22 meV when squeezed and by −35 meV when stretched. Those make no single slope. The squeezed side alone gives a dE/d ln V of −1.09 eV and the stretched side −1.76, and neither counts as a result.", "The integral of the spin density's size, which is 0.38 μB per atom, changes by 0.00% when squeezed and by 0.00% when stretched, so d ln m/d ln V is 0.00."]}, "run_times": {"this_property": ["r²SCAN+U relaxation in a fixed cell, 7 runs (78 atoms, 45 k-points, spin-polarised): from 5.4 min (4 steps) to 8.5 min (6 steps) on 16 vCPUs (AMD EPYC), summing to 49 min.", "r²SCAN+U single point with band energies, 3 runs (78 atoms, 45 k-points, spin-polarised): from 5.0 min (bands at 72 k-points) to 6.3 min (bands at 71 k-points) on 16 vCPUs (AMD EPYC), summing to 17 min.", "Together these used 18 vCPU-hours."]}}